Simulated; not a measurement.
{"formula": "SrMg2Ga2N4", "space_group": "Cm", "property": "phonon spectrum", "method": {"name": "harmonic phonons by finite displacements in r²SCAN", "program": "The DFT code for the forces and phonopy 4.13 for the interpolation, with our own scripts for the force constants and sums", "known_error": "In our tests of r²SCAN on insulators without moments, the highest optical frequency at Γ, without any longitudinal shift, was typically 1.3% from the measured one (91 crystals) and the entropy at 298 K 1.2% (62), with nine in ten within about 6 and 4%, but one soft polar mode was 30% too low."}, "notes": ["The force constants are from frozen waves at 14 distinct wavevectors, on a superlattice that is at least 13 Å across.", "The LO–TO splitting is from Born charges and ε∞ found by perturbation theory with r²SCAN.", "The optical frequencies at Γ are without the shift of the longitudinal modes.", "The sums over the modes are given whether or not the crystal survives to each temperature, and leave out anharmonicity and thermal expansion.", "An instability between the calculated wavevectors could be missed, as could a weak one to a uniform strain.", "The Debye temperature is that of a Debye spectrum with the same mean frequency, and can lie far from the usual one, which rests on the sound waves.", "The dispersion's lines are in the reciprocal axes of the conventional cell, and run from Γ up to the wave that doubles the primitive cell. A point with * is interpolated, which is least sure for the lowest branches, and can make a real mode imaginary. At ζ = 0 the longitudinal modes have their shift for that direction.", "Wavevectors q are in the reciprocal axes of the conventional cell.", "The remaining notes are on the crystal's structure and ground state.", "The gap in r²SCAN is typically 20 to 30% too narrow, by our tests."], "values": {"has_imaginary_modes": false, "highest_frequency_cm-1": 742, "optical_frequencies_at_gamma_cm-1": [88, 119, 133, 165, 169, 217, 239, 253, 254, 291, 307, 327, 388, 450, 463, 475, 499, 502, 528, 553, 593, 612, 659, 724], "highest_longitudinal_frequency_at_gamma_cm-1": 737, "frequencies_at_zone_boundary_cm-1": {"q = (0, 0, 1/2)": [68, 93, 105, 116, 129, 137, 160, 187, 207, 226, 255, 261, 265, 301, 355, 391, 451, 459, 496, 503, 504, 527, 552, 612, 642, 706, 742], "q = (1, 0, 1/2)": [69, 89, 114, 120, 128, 131, 166, 177, 211, 236, 240, 256, 281, 305, 343, 402, 427, 462, 494, 499, 528, 540, 552, 607, 650, 698, 739], "q = (1, 0, 0)": [72, 106, 115, 121, 123, 130, 157, 191, 219, 230, 254, 266, 273, 324, 336, 377, 401, 459, 482, 501, 528, 540, 552, 587, 648, 716, 736], "q = (1/2, 1/2, 0)": [98, 107, 151, 154, 171, 187, 212, 219, 227, 246, 304, 316, 338, 347, 371, 396, 409, 451, 483, 547, 553, 558, 580, 620, 635, 655, 683], "q = (1/2, 1/2, 1/2)": [98, 105, 149, 157, 183, 184, 202, 205, 238, 258, 286, 322, 340, 358, 366, 387, 409, 457, 479, 542, 554, 565, 583, 620, 630, 657, 683]}, "dispersion_cm-1": {"(ζ, 0, 0)": {"ζ = 0": [0, 0, 0, 88, 133, 137, 165, 169, 217, 239, 254, 274, 293, 311, 329, 417, 452, 463, 477, 499, 523, 528, 553, 612, 652, 712, 733], "ζ = 1/2": [62, 69, 98, 114, 129, 147, 149, 180, 214, 229, 261, 266, 277, 302, 341, 406, 419, 461, 488, 500, 528, 531, 552, 604, 645, 714, 735], "ζ = 1": [72, 106, 115, 121, 123, 130, 157, 191, 219, 230, 254, 266, 273, 324, 336, 377, 401, 459, 482, 501, 528, 540, 552, 587, 648, 716, 736]}, "(0, ζ, 0)": {"ζ = 0": [0, 0, 0, 109, 119, 133, 165, 169, 217, 243, 253, 255, 291, 307, 327, 388, 450, 475, 485, 502, 520, 538, 593, 612, 659, 683, 724], "ζ = 1/2": [100, 108, 155, 156, 183, 195, 205, 214, 239, 246, 280, 317, 332, 357, 372, 395, 411, 455, 480, 544, 547, 563, 585, 623, 636, 653, 683], "ζ = 1": [72, 106, 115, 121, 123, 130, 157, 191, 219, 230, 254, 266, 273, 324, 336, 377, 401, 459, 482, 501, 528, 540, 552, 587, 648, 716, 736]}, "(0, 0, ζ)": {"ζ = 0": [0, 0, 0, 88, 126, 146, 165, 169, 218, 239, 254, 262, 295, 317, 330, 409, 454, 463, 494, 499, 511, 528, 553, 604, 647, 723, 729], "ζ = 1/4*": [49, 63, 90, 91, 120, 148, 154, 184, 210, 231, 259, 261, 282, 306, 343, 402, 451, 461, 497, 501, 506, 528, 553, 608, 645, 711, 738], "ζ = 1/2": [68, 93, 105, 116, 129, 137, 160, 187, 207, 226, 255, 261, 265, 301, 355, 391, 451, 459, 496, 503, 504, 527, 552, 612, 642, 706, 742]}}, "density_of_states": {"bin_width_cm-1": 40, "percent_of_modes": [0, 1, 8, 9, 8, 7, 6, 6, 7, 5, 4, 5, 5, 9, 5, 5, 4, 4, 1]}, "mean_frequency_cm-1": 361, "mean_frequency_by_element_cm-1": {"Sr": 124, "Mg": 349, "Ga": 226, "N": 495}, "debye_temperature_of_the_mean_frequency_K": 693, "widest_gap_cm-1": 7, "branch_groups": [{"branches": 24, "range_cm-1": [0, 623], "kinetic_energy_percent": {"N": 39, "Ga": 25, "Mg": 24, "Sr": 12}}, {"branches": 3, "range_cm-1": [630, 742], "kinetic_energy_percent": {"N": 90}}], "zero_point_energy_meV_per_atom": 67.2, "vibrational_free_energy_meV_per_atom": {"50 K": 67, "100 K": 66, "200 K": 57, "298 K": 42, "600 K": -43, "1000 K": -209}, "vibrational_entropy_J_per_K_mol_atoms": {"50 K": 1.0, "100 K": 4.3, "200 K": 12.0, "298 K": 18.8, "600 K": 33.7, "1000 K": 45.9}, "isochoric_heat_capacity_J_per_K_mol_atoms": {"50 K": 2.5, "100 K": 7.5, "200 K": 14.9, "298 K": 19.0, "600 K": 23.1, "1000 K": 24.2}, "isochoric_specific_heat_at_298_K_J_per_g_K": 0.515, "mean_on_site_force_constant_N_per_m": {"Sr": 93, "Mg": 200, "Ga": 262, "N": 222}, "rms_displacement_along_one_axis_at_298_K_Å": {"Sr": 0.086, "Mg": 0.072, "Ga": 0.063, "N": 0.072}, "rms_displacement_along_one_axis_at_0_K_Å": {"Sr": 0.042, "Mg": 0.049, "Ga": 0.036, "N": 0.054}, "rms_displacement_by_axis_at_298_K_Å": {"Sr": {"a": 0.085, "b": 0.084, "c": 0.086}, "Mg": {"a": 0.072, "b": 0.068, "c": 0.075}, "Ga": {"a": 0.064, "b": 0.063, "c": 0.062}, "N": {"a": 0.074, "b": 0.069, "c": 0.074}}}, "structure": {"cell": {"a": 11.745, "b": 3.339, "c": 8.31, "beta": 134.86}, "sites": [["Sr", "2a", 0, 0, 0], ["Mg", "2a", 0.1823, 0, 0.5488], ["Mg", "2a", 0.6424, 0, 0.8178], ["Ga", "2a", 0.3727, 0, 0.1779], ["Ga", "2a", 0.8181, 0, 0.4563], ["N", "2a", 0.2605, 0, 0.8577], ["N", "2a", 0.4048, 0, 0.6373], ["N", "2a", 0.5976, 0, 0.3474], ["N", "2a", 0.785, 0, 0.1925]], "relaxed_in": "r²SCAN", "starting_structure": "a calculated one from the Materials Project"}, "ground_state": {"method": "r²SCAN", "program": "dft", "energy_above_hull_meV_per_atom": 0, "magnetic_order": "none"}, "notes_on_the_results": {"notes": ["The zone's boundary is listed only where a wave doubles the cell. The softest mode there has 88% of its kinetic energy on Sr, and moves the atoms mostly along b. Sr moves furthest."]}, "run_times": {"this_property": ["r²SCAN single point, 37 runs (9 atoms, 192 k-points): 14 to 22 s each on 4 vCPUs (AMD EPYC), summing to 12 min.", "r²SCAN single point, 280 runs: from 9 s (18 atoms, 96 k-points) to 54 s (36 atoms, 48 k-points) on 16 vCPUs, summing to 2.1 h.", "r²SCAN DFPT permittivity and Born charges with their ground state (9 atoms, 144 k-points, further k-points of its own for the field's response): 17 s on 16 vCPUs (AMD EPYC).", "phonopy, phonon spectrum and thermal properties from given force constants (9 atoms): 4 s on 4 vCPUs (Intel Xeon).", "phonopy, phonon density of states from given force constants (9 atoms): 3 s on 4 vCPUs (Intel Xeon).", "phonopy, phonon dispersion from given force constants (9 atoms): 1 s on 4 vCPUs (Intel Xeon).", "Together these used 34 vCPU-hours."]}}